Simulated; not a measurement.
{"formula": "TaNi2Pt5", "space_group": "Pbam", "property": "magnetic ground state among collinear orders", "method": {"name": "r²SCAN", "program": "dft", "known_error": "On metals of V to Ni other than oxides and halides in our tests, it told rightly whether a magnet has a net moment or is an antiferromagnet in 82 of 96, made strong magnets' net moments 14% too large on average, and gave moments to 13 of 22 that have no magnetic order. Its competing phases and elements may have used any of our builds. Put on one zero, their energies agreed within 0.13 meV per atom in nine of ten, but about one magnetic run in fifty ended in another state."}, "notes": ["The moments are spins alone, and a site's is that within a sphere whose radius is about 0.4 of its atom's shortest bond.", "The values with spin–orbit coupling rest on a further run, with no atom moved and the spins started along c. All the others leave it out.", "Plain r²SCAN's moments in the antiferromagnetic metals that we tested were about right where the measured ones are large, but 1 to 2 μB too high where those are about 2 μB or less. Plain r²SCAN also gives moments, small or large, to many metals that have no magnetic order."], "caution": "Some of these results are doubtful; see the notes after them.", "structure": {"cell": {"a": 5.46, "b": 10.981, "c": 3.85}, "sites": [["Ta", "2a", 0, 0, 0], ["Ni", "4h", 0.2453, 0.3761, 0.5], ["Pt", "2c", 0, 0.5, 0], ["Pt", "4g", 0.0124, 0.7588, 0], ["Pt", "4h", 0.2456, 0.1196, 0.5]], "relaxed_in": "r²SCAN", "starting_structure": "a calculated one from the Alexandria database"}, "values": {"magnetic_order": "antiferromagnetic", "kind_of_order_is_decided_in_this_method": true, "net_moment_μB_per_formula_unit": 0.0, "site_moments_μB": {"Ni": [0.57, -0.57]}, "with_spin_orbit": {"sizes_of_spin_moments_μB": {"Ni": 0.53}}, "without_it_on_the_same_k_points": {"sizes_of_spin_moments_μB": {"Ni": 0.57}}, "list_of_orders": [{"order": "the ground state's order (spins opposed in all of the Ni–Ni pairs at 3.82 Å, all at 3.85 Å, all at 3.89 Å and none at 5.47 Å)", "energy_meV_per_magnetic_atom": -15.7}, {"order": "spins opposed in all of the Ni–Ni pairs at 3.82 Å, all at 3.85 Å, 1/3 at 3.89 Å and half at 5.47 Å", "energy_meV_per_magnetic_atom": -3.9}, {"order": "spins opposed in none of the Ni–Ni pairs at 3.82 Å, none at 3.85 Å, 2/3 at 3.89 Å and 3/4 at 5.47 Å (0.4 μB on Ni)", "energy_meV_per_magnetic_atom": -2.6}, {"order": "parallel spins (0.3 μB on Ni)", "energy_meV_per_magnetic_atom": 0}]}, "ground_state": {"method": "r²SCAN", "program": "dft", "energy_above_hull_meV_per_atom": 58}, "notes_on_the_results": {"notes": ["By their coarse meshes of k-points, the list's energies can be several meV off.", "Spins are opposed in all of the Ni–Ni pairs at 3.82 Å and in all at 3.85 Å.", "This is the lowest state found from 14 collinear starts. The list's distances and energies, per Ni, are from rougher runs with fewer k-points, on the structure relaxed from parallel spins. With the full k-points, and relaxed only where that promised a gain, this state lies 14.1 meV per Ni below parallel spins. Relaxing this order promised next to no gain, so its structure is the one to which the parallel start relaxed. The list leaves out further states, from +1.6 up."]}}